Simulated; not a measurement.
{"formula": "CrGeON", "space_group": "Pmc2_1", "property": "lattice thermal conductivity", "of": {"temperature_K": 300}, "method": {"name": "harmonic phonons by finite displacements in r²SCAN", "program": "Our DFT code for the forces and phonopy 4.13 for the interpolation, with our own scripts for the force constants and sums", "known_error": "In our tests of r²SCAN, 11 of 136 crystals with a measured structure had an imaginary mode, and in 7 crystals whose lowest mode was at 20i to 73i cm⁻¹, VASP's lay within 9 cm⁻¹ of it."}, "notes": ["Wavevectors q are in the reciprocal axes of the conventional cell.", "The remaining notes are on the crystal's structure and ground state.", "r²SCAN can choose the wrong magnetic order, or give one to a crystal that really has none."], "caution": "Some of these results are doubtful; see the notes after them.", "structure": {"cell": {"a": 3.061, "b": 6.001, "c": 5.209}, "sites": [["Cr", "2a", 0, 0.1004, 0], ["Ge", "2b", 0.5, 0.3748, 0.4397], ["O", "2a", 0, 0.24, 0.5687], ["N", "2b", 0.5, 0.3511, 0.092]], "relaxed_in": "r²SCAN", "starting_structure": "a calculated one from the Open Quantum Materials Database"}, "values": {"conductivity_W_per_m_K": null}, "ground_state": {"method": "r²SCAN", "program": "our DFT code", "energy_above_hull_meV_per_atom": 659, "magnetic_order": "antiferromagnetic"}, "notes_on_the_results": {"notes": ["No conductivity was calculated, since the Boltzmann equation needs every phonon to be real.", "With so small a gap the electrons are smeared by 0.15 eV, as a metal's are, which can put some of them across it.", "There are imaginary modes at 8 of the 10 wavevectors that were calculated. The lowest calculated mode is 199i cm⁻¹ at q = (1/2, 0, 0). It has 55% of its kinetic energy on Cr and 31% on Ge. Cr moves furthest. So the crystal would distort at 0 K, unless zero-point motion prevents it. Heat can make such a structure stable, which harmonic phonons can't show.", "The remaining notes are on the crystal's structure and ground state.", "The crystal's relaxation moved far from the starting structure.", "Without a U, the gap in r²SCAN of a compound with moments on an open d shell can be several times too narrow."]}, "run_times": {"this_property": ["Our DFT code, r²SCAN single point, 89 runs (spin-polarised): from 27 s (16 atoms, 512 k-points) to 3.9 min (32 atoms, 256 k-points) on 16 vCPUs (AMD EPYC), summing to 2.6 h.", "phonopy, phonon spectrum and thermal properties from given force constants (8 atoms): 2 s on 4 vCPUs (Intel Xeon).", "phonopy, phonon density of states from given force constants (8 atoms): 1 s on 4 vCPUs (Intel Xeon).", "Together these used 42 vCPU-hours."]}}